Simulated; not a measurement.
{"formula": "Dy3InC", "space_group": "Pm-3m", "property": "plasma frequency and Fermi velocity", "method": {"name": "r²SCAN", "program": "Our DFT code and BoltzTraP2 26.3.1", "known_error": "In our tests on 28 metals, its plasma frequencies missed the measured ones by 13% in the median and were mostly too high, most of all in the magnets Fe and FeSn, at 1.7 and 2.6 times the measured."}, "notes": ["BoltzTraP2 interpolated the bands from 1015 irreducible k-points. The sums over the Fermi surface are at 300 K, without spin–orbit coupling. The plasma frequency is Drude's, unscreened. All electrons are taken to have one mean free path λ, which isn't calculated. Correlations that make electrons heavier are left out.", "The remaining notes are on the crystal's structure and ground state.", "Dy is calculated as trivalent, with its 4f electrons held in the core, so their moment and levels are left out. Its PAW file is pslibrary's, regenerated with an added f projector that was set by agreement with VASP."], "caution": "Some of these results are doubtful; see the notes after them.", "values": {"plasma_frequency_eV": 0.7, "rms_fermi_velocity_1e5_m_per_s": 2.5, "resistivity_times_mean_free_path_1e-16_ohm_m2": 271}, "structure": {"cell": {"a": 4.904}, "sites": [["Dy", "3c", 0, 0.5, 0.5], ["In", "1a", 0, 0, 0], ["C", "1b", 0.5, 0.5, 0.5]], "relaxed_in": "r²SCAN", "starting_structure": "a calculated one from the Materials Project"}, "ground_state": {"method": "r²SCAN", "program": "our DFT code", "energy_above_hull_meV_per_atom": 0, "magnetic_order_without_4f_moments": "none"}, "notes_on_the_results": {"notes": ["In this method it has few carriers, whose number rests on a slight overlap of the bands, so these figures are only rough.", "The remaining notes are on the crystal's structure and ground state.", "The ground state's bands, in r²SCAN, touch or overlap only slightly, and that functional can close a real gap."]}, "run_times": {"this_property": ["Our DFT code, r²SCAN single point with band energies, 7 runs (5 atoms, 500 k-points): from 7 s (bands at 40 k-points) to 13 s (bands at 320 k-points) on 4 vCPUs (AMD EPYC), summing to 78 s.", "Our DFT code, r²SCAN single point with band energies, 2 runs (5 atoms, 500 k-points): 9 s (bands at 440 k-points) and 10 s (bands at 1,015 k-points) on 16 vCPUs (AMD EPYC).", "BoltzTraP2, band interpolation and Boltzmann transport, 5 runs (5 atoms, 8 bands): from 3 s (85 irreducible k-points) to 22 s (1,015 irreducible k-points) on 4 vCPUs (AMD EPYC), summing to 41 s.", "Together these used 13 vCPU-minutes."]}}